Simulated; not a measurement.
{"formula": "FeRhAu2", "space_group": "P4mm", "property": "magnetocrystalline anisotropy and orbital moments", "method": {"name": "r²SCAN with spin–orbit coupling, in the projected form, by second variation, summed by tetrahedra", "program": "dft", "known_error": "On 20 ferromagnetic metals in our tests, given their measured structures and orders, it had the measured easy direction for 16 and the anisotropy constant within a factor of two for 10, but another order can reverse its sign. r²SCAN has no unique form for spins that can tilt. On 60 random magnets with small cells, in the DFT code but with smearing, older PAW data and coarser k-meshes, the spin–orbit part in its multicollinear form, which we trust less, differed from the projected form's by a median of 21%, and had the other sign for 6. In the projected form, second variation came within 10% of self-consistent runs for 56 of the 58 of those that had both."}, "notes": ["With so heavy an element, second variation can be a third off a self-consistent result.", "The anisotropy is for 0 K, and includes the dipolar energy. We haven't tested the orbital moments against measurements.", "An element's sites are numbered as they come in the structure.", "The remaining notes are on the crystal's structure and ground state.", "r²SCAN puts the magnetic metals Cr, Fe and Co too low in energy beside many of their compounds, so one that has been made can seem unstable, most of all where that element is among its competing phases.", "The magnetic orders were compared without spin–orbit coupling, which is strong on Rh, and can change which is lowest.", "r²SCAN can give a metal moments that are too large, or that the real one lacks, and can choose the wrong order."], "structure": {"cell": {"a": 2.903, "c": 7.363}, "sites": [["Fe", "1a", 0, 0, 0], ["Rh", "1b", 0.5, 0.5, 0.1981], ["Au", "1a", 0, 0, 0.4679], ["Au", "1b", 0.5, 0.5, 0.7528]], "relaxed_in": "r²SCAN", "starting_structure": "a calculated one from the Alexandria database"}, "values": {"anisotropy_constant_MJ_per_m3": -1.02, "anisotropy_energy_meV_per_magnetic_atom": -0.4, "easy_plane_at_right_angles_to": "c", "direction_is_clear_of_the_k_point_error": true, "field_that_turns_it_out_of_the_plane_T": 3.3, "spin_magnetisation_T": 0.77, "orbital_moments_μB": {"spins along c": {"Fe": 0.054, "Rh": 0.053, "Au2": 0.02}, "spins along a": {"Fe": 0.05, "Rh": 0.046, "Au2": 0.025}}}, "ground_state": {"method": "r²SCAN", "program": "dft", "energy_above_hull_meV_per_atom": 99, "magnetic_order": "ferromagnetic"}, "notes_on_the_results": {"notes": ["Spin–orbit coupling is added to the collinear state by second variation. In r²SCAN the spin moments within atomic spheres are Fe 3.30, Rh 0.83, Au2 0.04 μB. The magnetic atoms are taken to be those of Fe.", "The spins lie in the plane at right angles to c. Along c they cost 0.397 meV per magnetic atom more, so K = −1.02 MJ/m³, to within about 0.14 from the k-points and how they are summed.", "In meV per magnetic atom, the energy along a less that along c is made of −0.278 from spin–orbit coupling in second variation with smearing, −0.012 from removing the smearing and −0.107 from the dipolar fields between the atoms (without a sample's shape). Half the change in each element's spin–orbit energy is Fe −0.046, Rh +0.248, Au −0.445. That splits what two elements cause together equally between them, and would add up to the first part if second order were exact.", "Orbital moments are means over a site's atoms, projected on orthogonalised (Löwdin) atomic orbitals, in second variation, and positive where parallel to the atom's spin.", "As a magnet it has no easy axis, and so no magnetic hardness.", "The dipolar part is summed over the spin density of the run without spin–orbit coupling. It leaves out each atom's field on itself, taking an atom to be all the points that lie nearest to it. With touching spheres as the atoms, it would be −0.106 meV per magnetic atom, in place of −0.107.", "In its projected form, r²SCAN sees the spin density only along the direction that is being tested, so a tilt of the spins away from that direction has no exchange field.", "The finest k-mesh has 22,815 points. The directions' energies are summed on it by tetrahedra, which have no smearing but converge more slowly with the k-mesh. The density, the spin and orbital moments and the elements' shares have a Gaussian smearing of 0.1 eV. The PAW data and the cutoff, of 561 eV, are the defaults of the DFT code."]}, "run_times": {"this_property": ["r²SCAN single point (4 atoms, 845 k-points, spin-polarised): 24 s on 4 vCPUs (Intel Xeon).", "NumPy and SciPy, dipolar sum over the spin density: 2 s on 4 vCPUs (Intel Xeon).", "r²SCAN single point with force-theorem magnetic anisotropy, continued from the converged state, 2 runs (4 atoms, 845 k-points, spin-polarised): 3.4 min (6,760-point k-mesh for the non-self-consistent bands) and 6.4 min (22,815-point k-mesh for the non-self-consistent bands) on 4 vCPUs (Intel Xeon).", "Together these used 41 vCPU-minutes."]}}